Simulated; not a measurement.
{"formula": "Ba(OH)Br", "space_group": "Pnma", "property": "point defect", "of": {"defect": "interstitial H"}, "method": {"name": "HSE06 supercell at one k-point, with the atoms held where r²SCAN left them after a search in PBEsol, and corrected for its size", "program": "VASP 6.6.1, with our DFT code for the band gap and the permittivities, and pydefect 0.10.1 for the correction", "known_error": "Hydrogen's levels were 0.09 eV from measured ones on average in eight semiconductors, though in wide gaps it came out deep where a shallow state is also seen."}, "notes": ["Charges from +1 to −1 were calculated, in a supercell of 64 atoms whose images lie 11.6 Å apart. There, at one mean-value k-point, away from Γ, VASP relaxed eleven defect structures with PBEsol, and then, with r²SCAN, the best at each charge that the defect held. A relaxation stops, often at its first step in the second functional, once it is predicted to gain under 4 meV more in the first or 8 meV in the second, and that gain is counted. One that runs out of steps may have up to 50 meV left. The size correction (after Kumagai and Oba) uses a static permittivity of 7.3 to 12.3 by axis.", "Only its likeliest places were calculated, so a lower one may have been missed. Only the nearest neighbours are listed, so longer bonds may be left out.", "The remaining notes are on the crystal's structure and ground state.", "The gap in r²SCAN is typically 20 to 30% too narrow, by our tests."], "caution": "Some of these results are doubtful; see the notes after them.", "structure": {"cell": {"a": 7.606, "b": 4.391, "c": 10.523}, "sites": [["Ba", "4c", 0.1966, 0.25, 0.0919], ["O", "4c", 0.3612, 0.25, 0.4624], ["H", "4c", 0.2645, 0.25, 0.4032], ["Br", "4c", 0.4654, 0.25, 0.8227]], "relaxed_in": "r²SCAN", "starting_structure": "a calculated one from the Materials Project"}, "values": {"host_band_gap_eV": 5.75, "stable_charges": [1, -1], "transition_levels": [{"charges": "+1/-1", "above_valence_band_eV": 4.23, "below_conduction_band_eV": 1.52}]}, "ground_state": {"method": "r²SCAN", "program": "our DFT code", "energy_above_hull_meV_per_atom": 0, "magnetic_order": "none"}, "notes_on_the_results": {"notes": ["VASP then ran HSE06 on four of the defect's structures and on the perfect cell, with the atoms held. Those are the states that were stable in r²SCAN or might become so, and the hybrid hasn't tested any other charge. The valence-band top is the perfect cell's highest level, moved by r²SCAN's step from its k-point to the true top, and the gap of 5.7 eV is HSE06's by our DFT code.", "As the Fermi level rises through the gap, the defect's charge goes from +1 to −1. (+1/−1) lies 4.23 eV above the valence-band top and 1.52 eV below the conduction-band bottom. It takes more than one electron at once (negative U), and there the charge 0 lies 1.25 eV higher.", "Counting from the valence-band top, the study from r²SCAN's energies, in the same gap, has (+1/−1) at 4.16 eV.", "At a charge of +1, it has 2 O at 1.14 to 1.29 Å, and 2 H atoms have moved 0.8 to 0.9 Å towards it. At a charge of −1, it has 1 H at 1.32 Å.", "HSE06 often makes so wide a gap too narrow, by a few tenths of an eV or, in the widest, by over 2 eV, so levels may lie further from one edge or both than is given, and one just inside the true gap may be missed."]}, "run_times": {"this_property": ["Our DFT code, r²SCAN single point (16 atoms, 36 k-points): 8 s on 4 vCPUs (AMD EPYC).", "Our DFT code, HSE06 single point (16 atoms, 20 k-points): 41 s on 16 vCPUs (AMD EPYC).", "Our DFT code, r²SCAN single point with band energies (16 atoms, 72 k-points, bands at 4 k-points): 14 s on 4 vCPUs (AMD EPYC).", "Our DFT code, r²SCAN DFPT Γ-point phonons, permittivity and Born charges with their ground state (16 atoms, 36 k-points, further k-points of its own for the field's response): 35 s on 16 vCPUs (AMD EPYC).", "pydefect, finite-size charge corrections, 17 runs: 1 to 3 s each on 4 vCPUs, summing to 32 s.", "Its runs, timed or not, include those on the perfect crystal, and the semilocal search for the defect's structures."]}}